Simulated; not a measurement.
{"title": "Electromigration barriers: the Al adatom on Al3Y(10-11)", "crystal": {"formula": "Al3Y", "structure": "D019", "space group": "P6_3/mmc (194)", "r²SCAN conventional cell's edges in Å, and its angles": [6.299, 6.299, 4.569, 90.0, 90.0, 120.0]}, "face": "An ideal cut, bare and relaxed, with no search for a reconstruction or segregation. It has Al outermost. Of this plane's 4 ideal cuts it's the lowest in r²SCAN, at the exact composition. Those cuts are all between whole layers. A face with only part of its top layer wasn't among them, and can be lower.", "method": "Plane-wave PAW DFT, in a periodic slab of 72 atoms, 9.6 Å thick, with its lowest layers held, about 15 Å of vacuum and a dipole correction, at the perfect crystal's lattice at 0 K, with no spin–orbit coupling or zero-point energy. The learned potential PET-MAD proposed the starting structures, and gives none of the values. Structures and vibrations are r²SCAN's, without spin, with 0.25 eV of Gaussian smearing and k-points about 0.22 Å⁻¹ apart. Energies are single points on an interpolated mesh that is twice as fine, extrapolated from 0.15 eV of smearing to none, each with a search for lower electronic and magnetic states at 0.27 Å⁻¹. PBEsol and RPBE take those structures, scaled to their own volumes of the crystal. The smooth cutoff's middle is 360 eV in r²SCAN and 360 eV in the others. The vibrations of the saddle of hop 3 were run separately, in 4 minutes on an H100, and aren't among its listed runs.", "lab_check": "This method missed its lab check. The main method differed from 11 measured barriers of a metal's own adatom, on faces of Al, Cu, Ir, Rh and W, by 22% on average (9 too high), and gave no value for 1 more. Our limit for passing is 20%. Vacancies, formation energies and compounds' faces are unchecked.", "our_tests": "In r²SCAN, on pure metals, larger slabs moved 47 defects' easiest barriers on average by 5% of their mean size (0.29 eV at most, and 8 by over 10%), their formation energies by 10% (0.22 eV, and 22), and 39 activation energies by 4% (0.28 eV, and 7). Denser k-points moved barriers and activation energies by under 1% on average, and δD's prefactor by up to twofold. Compounds' faces weren't tested so. A search can miss a lower form or route. ", "about": "As this defect travels it carries 1 Al atom with it. A migration barrier is the highest saddle of the lowest route found on which the defect advances without end, over the lowest form that has the same atoms, which needn't lie on that route. How much it carries depends on its number too, so the activation energy adds its formation energy, with atoms taken from or given to the bulk. That is an effective energy at 300 °C, with the chemical potentials that the bulk's single defects set at the exact composition. δD is its number per area in equilibrium, with its vibrations' entropy, times its diffusion coefficient and an atom's volume, on a terrace with no steps or thermal expansion. Neither δD nor the activation energy is given where it forms for under 0.15 eV in this slab, since a face with so cheap a defect wouldn't stay as it was cut. Rates are from classical harmonic transition-state theory, with the forms in equilibrium with each other, and are poor for barriers under about 0.15 eV. All methods use r²SCAN's vibrations of all the free atoms, in which any mode under 0.7 THz counts as that, but for a saddle's unstable one. Diffusion is that of a walk on the listed hops. A hop with no prefactor of its own takes that of r²SCAN's limiting one, and a form with no vibrations of its own takes the entropy of r²SCAN's lowest. The walk's count of parallel paths can be threefold off. The temperatures stand for a working chip, an accelerated test and the hottest step in making its wiring, at zero pressure. The current's force isn't calculated here. Lengths are in Å, volumes in Å³, charges in e and moments in μB. Directions have three indices. Bader charges are rough, and are left out where the program found their basins unstable.", "search": {"about": "The potential tried the extra atom's hops, alone and in exchange with a neighbour. The defect could have at most two further misplaced atoms or empty sites, within about 5 Å, and no deeper than 1.6 Å. That width left out its displaced neighbours. A second search, from another seed, went on from the first. It sought no saddle over 7 eV. r²SCAN screened the likely hops by single points, and refined the lowest routes by climbing-image elastic bands.", "on the potential": {"forms": 4, "elastic bands": 29}, "in r²SCAN": {"single points": 15, "relaxations": 3, "elastic bands": 3}}, "effective formation energy of its lowest form, eV": {"r²SCAN": 0.06, "RPBE": 0.09}, "supercell": [[9.4488, -7.1158, 0.0], [9.4488, 7.1158, 0.0], [0.0, 0.0, 25.0]], "top layers of the clean face, in r²SCAN": {"Al": {"mean Bader charge": -0.43}, "Y": {"mean Bader charge": 1.45}}, "forms, with energies over each method's lowest": [{"form": 1, "energy, eV": {"r²SCAN": 0.0, "PBEsol": 0.0, "RPBE": 0.0}, "in r²SCAN": {"parts": [{"part": "Al adatom", "height over the top": 0.9, "straight beneath": "Al, 2.5 down", "neighbours": {"Al": "1 at 2.55, 2 at 2.67", "Y": "1 at 3.24"}, "Bader charge": 0.09}], "structure": {"elements, in order": "Al24Y6Al31Y12", "positions": [[14.3793, -0.3455, 6.5], [17.1169, -0.3455, 6.5], [3.1496, 1.7271, 7.7439], [15.7481, -2.1631, 8.0222], [4.5184, -0.0904, 9.2661], [1.7808, -0.0904, 9.2661], [11.2297, -4.5278, 10.0027], [4.5184, 2.588, 10.0027], [1.7808, -0.3455, 6.5], [4.5184, -0.3455, 6.5], [9.4488, 1.7271, 7.7439], [3.1496, -2.1631, 8.0222], [10.8176, -0.0904, 9.2661], [8.08, -0.0904, 9.2661], [8.08, 2.588, 10.0027], [10.8176, 2.588, 10.0027], [8.08, -0.3455, 6.5], [10.8176, -0.3455, 6.5], [15.7481, 1.7271, 7.7439], [9.4488, -2.1631, 8.0222], [17.1169, -0.0904, 9.2661], [14.3793, -0.0904, 9.2661], [14.3793, 2.588, 10.0027], [7.668, -4.5278, 10.0027], [6.2992, 1.9095, 7.5912], [12.5985, -2.3454, 8.175], [12.5985, 1.9095, 7.5912], [9.4488, 4.7704, 8.175], [9.4488, -5.2063, 7.5912], [6.2992, -2.3454, 8.175], [12.6117, -2.373, 11.2511], [3.1464, 0.7726, 11.5426], [4.529, 2.9123, 12.7781], [11.2614, -4.1922, 12.7793], [8.0481, 5.668, 13.4863], [14.0007, -1.4482, 13.4869], [6.3005, 0.6162, 14.5124], [12.5997, -3.2526, 15.1478], [14.017, -1.198, 16.1455], [8.0322, 5.9184, 16.1449], [9.4363, 4.7433, 11.2509], [9.4521, 0.7725, 11.5424], [10.7868, 2.9238, 12.7782], [8.0703, 2.9121, 12.7774], [4.9127, -1.461, 13.4501], [10.8207, 5.6812, 13.4764], [12.6002, 0.6534, 14.8164], [9.4496, 3.8639, 15.1472], [10.8398, 5.9119, 16.1516], [4.9182, -1.1651, 16.2109], [6.2993, -2.3844, 11.2006], [15.7482, 0.7852, 11.5557], [7.6549, -4.1759, 12.7805], [14.3926, 2.9393, 12.7801], [11.228, -1.4355, 13.477], [7.687, -1.46, 13.4505], [9.4495, -6.461, 14.8168], [6.2995, -3.2428, 15.1507], [7.6818, -1.1651, 16.2103], [11.2099, -1.2043, 16.1526], [6.2999, 0.9654, 17.0433], [15.7482, -2.2629, 11.1018], [6.2991, 0.6565, 11.579], [3.1831, 0.8253, 14.6362], [6.3008, 3.6159, 15.1797], [3.1394, -2.2737, 11.1026], [12.6032, 0.6888, 11.6559], [9.4187, 0.8258, 14.6362], [12.5993, 3.7041, 15.1079], [9.4599, -2.2736, 11.1032], [9.4443, -6.4263, 11.6557], [15.7486, 0.841, 14.6066], [9.4486, -3.4104, 15.1086]]}}}, {"form": 2, "energy, eV": {"r²SCAN": 0.63, "PBEsol": 0.64, "RPBE": 0.6}, "in r²SCAN": {"parts": [{"part": "Al adatom", "height over the top": 1.23, "straight beneath": "Al, 2.6 down", "neighbours": {"Al": "1 at 2.55, 2 at 2.73"}}]}}, {"form": 3, "energy, eV": {"r²SCAN": 0.73, "PBEsol": 0.81, "RPBE": 0.67}, "in r²SCAN": {"parts": [{"part": "Al adatom", "height over the top": 1.35, "straight beneath": "no atom", "neighbours": {"Al": "2 at 2.46", "Y": "1 at 3.20"}, "moment": 0.26}]}}], "hops, with energies likewise": [{"hop": 1, "from form": 2, "to form": 1, "moves": ["Al goes 4.27 Å"], "saddle, eV": {"r²SCAN": 0.85, "PBEsol": 0.75, "RPBE": 0.76}, "r²SCAN Vineyard prefactor from form 1, THz": 3.0}, {"hop": 2, "from form": 1, "to form": 2, "moves": ["Al goes 4.26 Å"], "saddle, eV": {"r²SCAN": 0.84, "PBEsol": 0.87, "RPBE": 0.73}, "r²SCAN Vineyard prefactor from form 1, THz": 14.0}, {"hop": 3, "from form": 2, "to form": 3, "moves": ["Al goes 2.57 Å, from off the sites to Al's site", "Al goes 2.23 Å, from Al's site to off the sites"], "saddle, eV": {"r²SCAN": 0.96, "PBEsol": 1.01, "RPBE": 0.86}, "r²SCAN Vineyard prefactor from form 1, THz": 3.9}], "directions": {"along [010]": {"the hops in one period of r²SCAN's route, each in some orientation and sense": [1, 1], "limiting hop": {"r²SCAN": 1, "PBEsol": 1, "RPBE": 1}, "migration barrier, eV": {"r²SCAN": 0.85, "PBEsol": 0.75, "RPBE": 0.76, "spread": "0.09 eV, or 12% of their mean size"}, "activation energy, with its formation, eV": {"PBEsol": 0.93}, "rates": {"r²SCAN unstable mode, i THz": 1.8, "r²SCAN Vineyard prefactor from form 1, in the fixed cell, THz": 3.0, "log10 of the passages over one such saddle each way, per second, over the number of defects in the lowest form": {"100 °C": {"r²SCAN": 1.1, "PBEsol": 2.3, "RPBE": 2.2, "spread": 1.2}, "300 °C": {"r²SCAN": 5.0, "PBEsol": 5.9, "RPBE": 5.8, "spread": 0.9}, "400 °C": {"r²SCAN": 6.1, "PBEsol": 6.8, "RPBE": 6.8, "spread": 0.7}}}, "log10 of the defect's own diffusion coefficient at 300 °C, in cm²/s": {"r²SCAN": -9.6, "PBEsol": -8.8, "RPBE": -8.9}, "log10 of δD, in cm³/s": {"100 °C": {"PBEsol": -22.8, "spread": 0.0}, "300 °C": {"PBEsol": -18.4, "spread": 0.0}, "400 °C": {"PBEsol": -17.2, "spread": 0.0}}, "limiting saddle, in r²SCAN": {"moving atoms": [{"element": "Al", "off the straight line": 0.31, "neighbours": {"Al": "1 at 2.58, 1 at 3.05", "Y": "1 at 3.04, 1 at 3.19"}, "Bader charge": -0.12}], "structure": {"elements, in order": "Al24Y6Al31Y12", "positions": [[14.3793, -0.3455, 6.5], [17.1169, -0.3455, 6.5], [3.1496, 1.7271, 7.7439], [15.7481, -2.1631, 8.0222], [4.5184, -0.0904, 9.2661], [1.7808, -0.0904, 9.2661], [11.2297, -4.5278, 10.0027], [4.5184, 2.588, 10.0027], [1.7808, -0.3455, 6.5], [4.5184, -0.3455, 6.5], [9.4488, 1.7271, 7.7439], [3.1496, -2.1631, 8.0222], [10.8176, -0.0904, 9.2661], [8.08, -0.0904, 9.2661], [8.08, 2.588, 10.0027], [10.8176, 2.588, 10.0027], [8.08, -0.3455, 6.5], [10.8176, -0.3455, 6.5], [15.7481, 1.7271, 7.7439], [9.4488, -2.1631, 8.0222], [17.1169, -0.0904, 9.2661], [14.3793, -0.0904, 9.2661], [14.3793, 2.588, 10.0027], [7.668, -4.5278, 10.0027], [6.2992, 1.9095, 7.5912], [12.5985, -2.3454, 8.175], [12.5985, 1.9095, 7.5912], [9.4488, 4.7704, 8.175], [9.4488, -5.2063, 7.5912], [6.2992, -2.3454, 8.175], [12.575, -2.3629, 11.2257], [3.1493, 0.7592, 11.5413], [4.4857, 2.9166, 12.7156], [11.2021, -4.2006, 12.7268], [8.0999, 5.6599, 13.4635], [13.9516, -1.4454, 13.4726], [6.2899, 0.625, 14.9001], [12.4981, -3.2831, 14.8975], [13.9735, -1.4175, 16.2155], [8.0539, 5.8836, 16.1409], [9.4651, 4.7441, 11.2304], [9.4521, 0.7743, 11.539], [10.8105, 2.9261, 12.7591], [8.1304, 2.9194, 12.7429], [4.9272, -1.4603, 13.4931], [10.8534, 5.6602, 13.4699], [12.603, 0.562, 14.8949], [9.4674, 3.835, 15.1377], [10.8811, 5.8735, 16.1443], [4.8731, -1.2674, 16.1658], [6.3001, -2.3748, 11.24], [15.7474, 0.7809, 11.5425], [7.6582, -4.1999, 12.7708], [14.4098, 2.9217, 12.7599], [11.165, -1.4377, 13.4504], [7.686, -1.4686, 13.4824], [9.4504, -6.5138, 14.8136], [6.2917, -3.3086, 15.1392], [7.6966, -1.2439, 16.1527], [11.18, -1.2783, 16.1635], [4.1643, 2.7647, 16.9647], [15.7459, -2.2633, 11.1201], [6.3075, 0.6825, 11.6787], [3.1624, 0.8407, 14.6263], [6.328, 3.6699, 15.0315], [3.1612, -2.2744, 11.1028], [12.603, 0.6817, 11.6764], [9.4415, 0.8077, 14.606], [12.6056, 3.6172, 15.0982], [9.4372, -2.2661, 11.0854], [9.442, -6.4448, 11.645], [15.731, 0.7614, 14.6013], [9.4366, -3.4836, 15.1217]]}}}, "across [010]": {"the hops in one period of r²SCAN's route, each in some orientation and sense": [1, 2], "limiting hop": {"r²SCAN": 1, "PBEsol": 2, "RPBE": 1}, "migration barrier, eV": {"r²SCAN": 0.85, "PBEsol": 0.87, "RPBE": 0.76, "spread": "0.10 eV, or 12% of their mean size"}, "activation energy, with its formation, eV": {"PBEsol": 1.04}, "rates": {"r²SCAN unstable mode, i THz": 1.8, "r²SCAN Vineyard prefactor from form 1, in the fixed cell, THz": 3.0, "prefactor in a method with another limiting hop or lowest form, from r²SCAN's vibrations of those, as used, THz": {"PBEsol": 14.0}, "log10 of the passages over one such saddle each way, per second, over the number of defects in the lowest form": {"100 °C": {"r²SCAN": 1.1, "PBEsol": 1.5, "RPBE": 2.2, "spread": 1.1}, "300 °C": {"r²SCAN": 5.0, "PBEsol": 5.5, "RPBE": 5.8, "spread": 0.8}, "400 °C": {"r²SCAN": 6.1, "PBEsol": 6.7, "RPBE": 6.8, "spread": 0.7}}}, "log10 of the defect's own diffusion coefficient at 300 °C, in cm²/s": {"r²SCAN": -9.1, "PBEsol": -8.9, "RPBE": -8.3}, "log10 of δD, in cm³/s": {"100 °C": {"PBEsol": -23.3, "spread": 0.0}, "300 °C": {"PBEsol": -18.4, "spread": 0.0}, "400 °C": {"PBEsol": -17.1, "spread": 0.0}}, "limiting saddle, in r²SCAN": {"moving atoms": [{"element": "Al", "off the straight line": 0.31, "neighbours": {"Al": "1 at 2.58, 1 at 3.05", "Y": "1 at 3.04, 1 at 3.19"}, "Bader charge": -0.12}], "structure": {"elements, in order": "Al24Y6Al31Y12", "positions": [[14.3793, -0.3455, 6.5], [17.1169, -0.3455, 6.5], [3.1496, 1.7271, 7.7439], [15.7481, -2.1631, 8.0222], [4.5184, -0.0904, 9.2661], [1.7808, -0.0904, 9.2661], [11.2297, -4.5278, 10.0027], [4.5184, 2.588, 10.0027], [1.7808, -0.3455, 6.5], [4.5184, -0.3455, 6.5], [9.4488, 1.7271, 7.7439], [3.1496, -2.1631, 8.0222], [10.8176, -0.0904, 9.2661], [8.08, -0.0904, 9.2661], [8.08, 2.588, 10.0027], [10.8176, 2.588, 10.0027], [8.08, -0.3455, 6.5], [10.8176, -0.3455, 6.5], [15.7481, 1.7271, 7.7439], [9.4488, -2.1631, 8.0222], [17.1169, -0.0904, 9.2661], [14.3793, -0.0904, 9.2661], [14.3793, 2.588, 10.0027], [7.668, -4.5278, 10.0027], [6.2992, 1.9095, 7.5912], [12.5985, -2.3454, 8.175], [12.5985, 1.9095, 7.5912], [9.4488, 4.7704, 8.175], [9.4488, -5.2063, 7.5912], [6.2992, -2.3454, 8.175], [12.575, -2.3629, 11.2257], [3.1493, 0.7592, 11.5413], [4.4857, 2.9166, 12.7156], [11.2021, -4.2006, 12.7268], [8.0999, 5.6599, 13.4635], [13.9516, -1.4454, 13.4726], [6.2899, 0.625, 14.9001], [12.4981, -3.2831, 14.8975], [13.9735, -1.4175, 16.2155], [8.0539, 5.8836, 16.1409], [9.4651, 4.7441, 11.2304], [9.4521, 0.7743, 11.539], [10.8105, 2.9261, 12.7591], [8.1304, 2.9194, 12.7429], [4.9272, -1.4603, 13.4931], [10.8534, 5.6602, 13.4699], [12.603, 0.562, 14.8949], [9.4674, 3.835, 15.1377], [10.8811, 5.8735, 16.1443], [4.8731, -1.2674, 16.1658], [6.3001, -2.3748, 11.24], [15.7474, 0.7809, 11.5425], [7.6582, -4.1999, 12.7708], [14.4098, 2.9217, 12.7599], [11.165, -1.4377, 13.4504], [7.686, -1.4686, 13.4824], [9.4504, -6.5138, 14.8136], [6.2917, -3.3086, 15.1392], [7.6966, -1.2439, 16.1527], [11.18, -1.2783, 16.1635], [4.1643, 2.7647, 16.9647], [15.7459, -2.2633, 11.1201], [6.3075, 0.6825, 11.6787], [3.1624, 0.8407, 14.6263], [6.328, 3.6699, 15.0315], [3.1612, -2.2744, 11.1028], [12.603, 0.6817, 11.6764], [9.4415, 0.8077, 14.606], [12.6056, 3.6172, 15.0982], [9.4372, -2.2661, 11.0854], [9.442, -6.4448, 11.645], [15.731, 0.7614, 14.6013], [9.4366, -3.4836, 15.1217]]}}}}, "for reference, copper's adatom on (111), calculated alike": {"migration barrier, eV": {"r²SCAN": 0.05, "PBEsol": 0.05, "RPBE": 0.05}, "activation energy, with its formation, eV": {"r²SCAN": 0.94, "PBEsol": 0.99, "RPBE": 0.75}}, "doubts": ["Some of these results are doubtful; see the notes after them."], "notes_on_the_results": {"doubts": ["In r²SCAN the Al adatom on (10-11) forms for under 0.15 eV, so in equilibrium this face wouldn't stay as it was cut."]}, "run_times": ["r²SCAN relaxation of the crystal, and its stresses in each functional, in the DFT code (8 atoms): 59 s on 16 vCPUs (AMD EPYC).", "r²SCAN relaxation of the clean face in the DFT code (24 atoms): 43 s on 16 vCPUs (Intel Xeon).", "r²SCAN relaxation, 4 runs (72 to 73 atoms): 9 to 12 s each on one H100.", "r²SCAN single point, with a search for lower electronic states, in the DFT code, 7 runs (72 to 73 atoms): 16 to 31 s each on one H100.", "PBEsol single point, with a search for lower electronic states, in the DFT code, 7 runs (72 to 73 atoms): 12 to 21 s each on one H100.", "RPBE single point, with a search for lower electronic states, in the DFT code, 7 runs (72 to 73 atoms): 12 to 20 s each on one H100.", "r²SCAN vibrations in the DFT code (72 atoms): 44 s on one H100.", "search for forms and paths on a learned potential, 2 runs (73 atoms): 438 to 506 s each on 16 vCPUs (AMD EPYC, Intel Xeon).", "r²SCAN single points on proposed structures in the DFT code, 3 runs (73 atoms): 10 to 15 s each on one H100.", "r²SCAN climbing-image elastic band in the DFT code, 3 runs (73 atoms): 22 to 36 s each on one H100.", "r²SCAN vibrations, for some of the atoms, in the DFT code, 7 runs (73 atoms): 61 to 85 s each on one H100."]}